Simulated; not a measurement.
{"formula": "Cs2YScSe4", "space_group": "P-3m1", "property": "relaxed structure and formation energy", "method": {"name": "r²SCAN+rVV10", "program": "dft"}, "notes": ["A learned potential took the relaxation's first steps, and DFT finished it. No distortion of lower symmetry was looked for, except any that an order of spins or orbitals brings, so the crystal may be unstable against one.", "The hull is built from a list of measured and predicted phases of these elements, in the same method. Most of those were relaxed by a learned potential and then loosely by DFT, which in a few left the potential's cell as it was.", "In our tests the cohesive energies of 22 transition metals missed by 0.4 eV per atom on average, and a compound carries its elements' errors in proportion.", "A label such as Se1 counts that element's sites, in the structure's order.", "The formation energy is relative to bcc Cs, hcp Y (ferromagnetic in r²SCAN+rVV10, unlike the real metal; the moments lower that metal by about 40 meV per Y atom), hcp Sc (ferromagnetic in r²SCAN+rVV10, unlike the real metal; the moments lower that metal by about 40 meV per Sc atom) and trigonal Se.", "Our list of phases has no other structure of this formula, so none was compared.", "The gap in r²SCAN+rVV10 is typically 20 to 30% too narrow, by our tests."], "values": {"formation_energy_eV_per_atom": -1.948, "energy_above_hull_meV_per_atom": 8, "cohesive_energy_eV_per_atom": 4.56, "band_gap_eV": 1.9, "gap_is_direct": false, "least_direct_gap_eV": 2.46, "density_g_per_cm3": 4.9, "volume_Å3_per_atom": 30.28, "magnetic_order": "none", "dimensions_of_bonding": 3, "is_polar": false, "nearest_neighbours_Å": {"Sc–Se": 2.77, "Y–Se": 2.86, "Cs–Se": 3.53}, "neighbours": {"Cs": "6 Se (3 at 3.53 and 3 at 3.54 Å) [distorted CsSe₆ trigonal prism]", "Y": "6 Se at 2.86 Å [YSe₆ octahedron]", "Sc": "6 Se at 2.77 Å [ScSe₆ octahedron, angles 84 to 96°]", "Se1": "3 Sc at 2.77 Å and 3 Cs at 3.54 Å", "Se2": "3 Y at 2.86 Å and 3 Cs at 3.53 Å"}, "lowest_mixture_of_other_formulas": [{"formula": "CsScSe2", "space_group": "P6_3/mmc", "share_of_atoms": 0.5, "formation_energy_eV_per_atom": -1.867, "structure_is_from": "Alexandria"}, {"formula": "CsYSe2", "space_group": "R-3m", "share_of_atoms": 0.5, "formation_energy_eV_per_atom": -2.045, "structure_is_by_analogy": true}], "energy_above_that_mixture_meV_per_atom": 8}, "structure": {"cell": {"a": 4.116, "c": 16.515}, "sites": [["Cs", "2d", "1/3", "2/3", 0.2547], ["Y", "1a", 0, 0, 0], ["Sc", "1b", 0, 0, 0.5], ["Se", "2d", "1/3", "2/3", 0.5865], ["Se", "2d", "1/3", "2/3", 0.9034]], "relaxed_in": "r²SCAN+rVV10", "before_relaxation": {"source": "a calculated one from the Open Quantum Materials Database", "space_group": "P-3m1", "cell": {"a": 4.162, "c": 16.559}, "sites": [["Cs", "2d", "1/3", "2/3", 0.255], ["Y", "1a", 0, 0, 0], ["Sc", "1b", 0, 0, 0.5], ["Se", "2d", "1/3", "2/3", 0.5859], ["Se", "2d", "1/3", "2/3", 0.9039]]}}, "notes_on_the_results": {"notes": ["Through its 6 Se, Y shares edges with 6 Y. Through its 6 Se, Sc shares edges with 6 Sc. That count leaves out Cs.", "No moments survive from a start with parallel spins.", "The band gap is indirect, from Γ to M. The least direct gap lies at Γ."], "on_the_method": {"known_error": "On compounds with a large volume per atom in our tests, it missed measured formation enthalpies by 0.06 eV per atom and volumes by 1.7% on average. Its competing phases and elements may have used any of our builds. Put on one zero, their energies agreed within 0.13 meV per atom in nine of ten, but about one magnetic run in fifty ended in another state."}}, "run_times": {"relaxation_and_ground_state": ["The learned potential PET-MAD, first guess at the structure, which DFT may not use (8 atoms): 16 s on 4 vCPUs (AMD EPYC).", "r²SCAN+rVV10 single point, 2 runs (8 atoms): 6 s (225 k-points) and 15 s (72 k-points, spin-polarised) on 4 vCPUs.", "r²SCAN+rVV10 relaxation (8 atoms, 72 k-points, 5 steps): 8 s on 4 vCPUs (AMD EPYC).", "r²SCAN+rVV10 single point with band energies, 2 runs (8 atoms, 72 k-points): 8 s (bands at 59 k-points) and 15 s (bands at 11 k-points) on 4 vCPUs.", "Together these used 4.5 vCPU-minutes."]}}